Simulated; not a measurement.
{"formula": "LaEu2SnN", "space_group": "P4/mmm", "property": "plasma frequency and Fermi velocity", "method": {"name": "r²SCAN+rVV10", "program": "The DFT code and BoltzTraP2 26.3.1", "known_error": "In our tests on 28 metals, its plasma frequencies missed the measured ones by 13% in the median and were mostly too high, most of all in the magnets Fe and FeSn, at 1.7 and 2.6 times the measured."}, "notes": ["BoltzTraP2 interpolated the bands from 2548 irreducible k-points. The sums over the Fermi surface are at 300 K, without spin–orbit coupling. The plasma frequency is Drude's, unscreened. All electrons are taken to have one mean free path λ, which isn't calculated. Correlations that make electrons heavier are left out.", "These are the figures of the magnetic order that is given, and can change much with that order.", "The remaining notes are on the crystal's structure and ground state.", "r²SCAN can make the volume of a compound of divalent Eu 5% too small. It also binds trivalent Eu too weakly, by about 0.6 eV for each Eu atom beyond its usual error, in our test against measurement."], "caution": "Some of these results are doubtful; see the notes after them.", "structure": {"cell": {"a": 5.033, "c": 5.057}, "sites": [["La", "1a", 0, 0, 0], ["Eu", "2e", 0, 0.5, 0.5], ["Sn", "1c", 0.5, 0.5, 0], ["N", "1b", 0, 0, 0.5]], "relaxed_in": "r²SCAN+rVV10", "starting_structure": "a guess, made by putting other elements into another crystal's structure, and relaxing or resizing it with learned potentials"}, "values": {"plasma_frequency_eV": 0.96, "rms_fermi_velocity_1e5_m_per_s": 1.26, "resistivity_times_mean_free_path_1e-16_ohm_m2": 96.9, "lowest_plasma_frequency_eV": 0.81, "highest_plasma_frequency_eV": 1.02, "resistivity_times_mean_free_path_along_best_axis_1e-16_ohm_m2": 87.8, "resistivity_times_mean_free_path_along_worst_axis_1e-16_ohm_m2": 122, "spin_polarisation_of_current_percent": 7}, "ground_state": {"method": "r²SCAN+rVV10", "program": "dft", "energy_above_hull_meV_per_atom": 0, "magnetic_order": "ferromagnetic"}, "notes_on_the_results": {"notes": ["The plasma frequency is 1.02 eV in the ab plane and 0.81 along c, with a root mean square of 0.96.", "The resistivity times λ is 87.8 × 10⁻¹⁶ Ω m² in the ab plane and 122 along c, with a harmonic mean of 96.9.", "The mean plasma frequency is 0.70 eV for the majority spin and 0.65 eV for the minority spin, which add in squares. In these sums the two spins have 0.54 and 0.02 states per eV and atom, with root-mean-square velocities of 0.94 and 4.42 × 10⁵ m/s. With one relaxation time, the current's spin polarisation is 7%, in favour of the majority spin.", "r²SCAN+rVV10 puts europium's filled 4f states too high, so the real crystal may be a semiconductor, with no Fermi surface.", "The remaining notes are on the crystal's structure and ground state.", "r²SCAN puts europium's filled 4f states too high, which often closes a gap, and then makes its magnetic order unreliable. In that functional the crystal's electrons nearly fill whole bands, so the real one may well be a semiconductor.", "Spin–orbit coupling takes the ground state's density of states at the Fermi level from 0.62 to 1.12 per eV per atom. So large a change may come from a sharp peak, and is then unreliable.", "r²SCAN+rVV10 can choose the wrong magnetic order in a metal."]}, "run_times": {"this_property": ["r²SCAN+rVV10 single point with band energies, 12 runs (5 atoms, 768 k-points, spin-polarised): from 14 s (bands at 70 k-points) to 46 s (bands at 478 k-points) on 16 vCPUs (Intel Xeon), summing to 5.6 min.", "BoltzTraP2, band interpolation and Boltzmann transport, 5 runs (5 atoms, 22 bands): from 8 s (150 irreducible k-points) to 68 s (2,548 irreducible k-points) on 4 vCPUs (AMD EPYC), summing to 1.9 min.", "Together these used 97 vCPU-minutes."]}}